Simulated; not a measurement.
{"formula": "HfTi2NiPd3As4", "space_group": "Pm", "property": "relaxed structure and formation energy", "method": {"name": "r²SCAN", "program": "dft", "known_error": "On compounds other than oxides and halides in our tests, it missed measured formation enthalpies by 0.06 eV per atom and volumes by 1.6% on average. Its competing phases and elements may have used any of our builds. Put on one zero, their energies agreed within 0.13 meV per atom in nine of ten, but about one magnetic run in fifty ended in another state."}, "notes": ["A learned potential took the relaxation's first steps, and DFT finished it. No distortion of lower symmetry was looked for, except any that an order of spins or orbitals brings, so the crystal may be unstable against one.", "The values with spin–orbit coupling rest on a further run, with no atom moved. All the others leave it out.", "The hull is built from a list of measured and predicted phases of these elements, in the same method. Most of those were relaxed by a learned potential and then loosely by DFT, which in a few left the potential's cell as it was.", "In our tests the cohesive energies of 22 transition metals missed by 0.4 eV per atom on average, and a compound carries its elements' errors in proportion.", "A label such as Ti1 counts that element's sites, in the structure's order.", "The formation energy is relative to hcp Hf, ω-Ti (lower in r²SCAN than its usual form), ferromagnetic fcc Ni, fcc Pd (ferromagnetic in r²SCAN, unlike the real metal; the moments lower that metal by about 10 meV per Pd atom) and black As (not its usual form).", "Our list of phases has no other structure of this formula, so none was compared."], "caution": "Some of these results are doubtful; see the notes after them.", "values": {"formation_energy_eV_per_atom": -0.756, "energy_above_hull_meV_per_atom": 41, "cohesive_energy_eV_per_atom": 4.77, "band_gap_eV": 0.0, "states_at_fermi_level_per_eV_per_atom": 0.21, "unenhanced_sommerfeld_coefficient_mJ_per_K2_per_mol_of_atoms": 0.49, "density_g_per_cm3": 8.64, "volume_Å3_per_atom": 16.63, "magnetic_order": "none", "formation_energy_with_spin_orbit_eV_per_atom": -0.754, "band_gap_with_spin_orbit_eV": 0.0, "states_at_fermi_level_with_spin_orbit_per_eV_per_atom": 0.21, "dimensions_of_bonding": 3, "is_polar": true, "nearest_neighbours_Å": {"Ni–As": 2.36, "Pd–As": 2.42, "Ti–As": 2.6, "Hf–As": 2.62}, "neighbours": {"Hf": "5 As (1 at 2.62, 2 at 2.67 and 2 at 2.87 Å), 5 Pd (1 at 2.90, 2 at 2.96 and 2 at 3.03 Å), 1 Ni at 3.17 Å and 2 Ti at 3.34 and 3.47 Å", "Ti1": "5 As (2 at 2.66, 1 at 2.69 and 2 at 2.90 Å), 1 Ni at 2.80 Å, 5 Pd (2 at 2.84, 2 at 2.88 and 1 at 3.24 Å), 2 Hf at 3.34 and 3.47 Å and 2 Ti at 3.41 Å", "Ti2": "5 As (2 at 2.60, 1 at 2.64 and 2 at 2.75 Å), 4 Pd (1 at 2.81, 2 at 3.07 and 1 at 3.08 Å), 2 Ni at 2.85 Å and 2 Ti at 3.41 Å [1 more As at 3.51 Å]", "Ni": "4 As (1 at 2.36, 2 at 2.37 and 1 at 2.55 Å), 2 Pd at 2.66 Å, 3 Ti (1 at 2.80 and 2 at 2.85 Å) and 1 Hf at 3.17 Å", "Pd1": "4 As (1 at 2.42, 2 at 2.48 and 1 at 2.64 Å), 2 Pd at 2.84 Å, 1 Hf at 2.90 Å and 3 Ti (2 at 3.07 and 1 at 3.24 Å) [PdAs₄ tetrahedron, angles 95 to 118°]", "Pd2": "4 As (2 at 2.53, 1 at 2.57 and 1 at 2.81 Å), 3 Ti (2 at 2.84 and 1 at 3.08 Å), 2 Pd at 2.84 Å and 2 Hf at 2.96 Å [PdAs₄ tetrahedron, uneven bonds, angles 94 to 123°]", "Pd3": "4 As (1 at 2.45, 2 at 2.52 and 1 at 2.54 Å), 2 Ni at 2.66 Å, 3 Ti (1 at 2.81 and 2 at 2.88 Å) and 2 Hf at 3.03 Å [PdAs₄ tetrahedron, angles 98 to 116°]", "As1": "1 Ni at 2.36 Å, 3 Pd (2 at 2.53 and 1 at 2.64 Å) and 3 Ti (2 at 2.60 and 1 at 2.69 Å)", "As2": "3 Pd (1 at 2.42 and 2 at 2.52 Å), 1 Ni at 2.55 Å, 1 Hf at 2.62 Å and 2 Ti at 2.75 Å", "As3": "2 Ni at 2.37 Å, 2 Pd at 2.54 and 2.57 Å, 2 Hf at 2.67 Å and 2 Ti at 2.90 Å", "As4": "4 Pd (1 at 2.45, 2 at 2.48 and 1 at 2.81 Å), 3 Ti (1 at 2.64 and 2 at 2.66 Å) and 2 Hf at 2.87 Å"}, "shortest_distances_of_other_pairs_Å": {"Hf–Hf": 3.81, "Ni–Ni": 3.81}, "lowest_mixture_of_other_formulas": [{"formula": "Ti3Ni4As4", "space_group": "Pm", "share_of_atoms": 0.25, "formation_energy_eV_per_atom": -0.76, "structure_is_from": "OQMD"}, {"formula": "HfPd5As", "space_group": "P4/mmm", "share_of_atoms": 0.242, "formation_energy_eV_per_atom": -0.684, "structure_is_from": "Alexandria"}, {"formula": "TiAs", "space_group": "P6_3/mmc", "share_of_atoms": 0.227, "formation_energy_eV_per_atom": -1.06, "structure_is_from": "the Materials Project"}, {"formula": "Hf3Pd4As4", "space_group": "Pm", "share_of_atoms": 0.206, "formation_energy_eV_per_atom": -0.847, "structure_is_from": "OQMD"}, {"formula": "PdAs2", "space_group": "Pa-3", "share_of_atoms": 0.074, "formation_energy_eV_per_atom": -0.345, "structure_is_from": "the Materials Project"}], "energy_above_that_mixture_meV_per_atom": 41}, "structure": {"cell": {"a": 6.501, "b": 3.807, "c": 7.391, "beta": 90.13}, "sites": [["Hf", "1a", 0, 0, 0], ["Ti", "1a", 0.4899, 0, 0.1383], ["Ti", "1b", 0.5658, 0.5, 0.5157], ["Ni", "1a", 0.4077, 0, 0.7663], ["Pd", "1a", 0.9045, 0, 0.3833], ["Pd", "1b", 0.195, 0.5, 0.2552], ["Pd", "1b", 0.6599, 0.5, 0.8865], ["As", "1a", 0.3006, 0, 0.4614], ["As", "1a", 0.7918, 0, 0.6956], ["As", "1b", 0.2712, 0.5, 0.9138], ["As", "1b", 0.7658, 0.5, 0.2055]], "relaxed_in": "r²SCAN", "before_relaxation": {"source": "a calculated one from the Open Quantum Materials Database", "space_group": "Pm", "cell": {"a": 6.474, "b": 3.846, "c": 7.464, "beta": 90.2}, "sites": [["Hf", "1a", 0, 0, 0], ["Ti", "1a", 0.4887, 0, 0.1378], ["Ti", "1b", 0.5639, 0.5, 0.512], ["Ni", "1a", 0.4058, 0, 0.7644], ["Pd", "1a", 0.8967, 0, 0.3802], ["Pd", "1b", 0.1913, 0.5, 0.2565], ["Pd", "1b", 0.6636, 0.5, 0.8812], ["As", "1a", 0.2964, 0, 0.4608], ["As", "1a", 0.7962, 0, 0.693], ["As", "1b", 0.2726, 0.5, 0.915], ["As", "1b", 0.7635, 0.5, 0.2016]]}}, "notes_on_the_results": {"notes": ["The states at the Fermi level are averaged over about 0.1 eV. Its bands overlap so little that this average may be what gives it most of them, so they and the Sommerfeld coefficient are only rough.", "Through its 5 As, Hf shares edges with 2 Hf, 2 Ti, 1 Ni and 5 Pd, and corners with 8 Ti, 3 Ni and 5 Pd. Through its 5 As, Ti1 shares edges with 2 Hf, 4 Ti, 1 Ni and 5 Pd, and corners with 4 Hf, 3 Ni and 5 Pd. Through its 5 As, Ti2 shares edges with 4 Ti, 2 Ni and 4 Pd, and corners with 4 Hf and 8 Pd. Through its 4 As, Ni shares edges with 1 Hf, 3 Ti and 2 Pd, and corners with 3 Hf, 3 Ti, 2 Ni (Ni–As–Ni 107°) and 6 Pd. Through its 4 As, Pd1 shares edges with 1 Hf, 3 Ti and 2 Pd, and corners with 3 Hf, 5 Ti, 2 Ni and 6 Pd (Pd–As–Pd 100 to 130°). Through its 4 As, Pd2 shares edges with 2 Hf, 3 Ti and 2 Pd, and corners with 5 Ti, 4 Ni and 4 Pd (Pd–As–Pd 97 to 114°). Through its 4 As, Pd3 shares edges with 2 Hf, 3 Ti and 2 Ni, and corners with 2 Hf, 3 Ti and 8 Pd (Pd–As–Pd 98 to 130°).", "No lower state came from starting with parallel or opposed spins. The first, coarse run had moments, which died in the relaxation.", "It has no gap, as the valence and conduction bands overlap, by at least 0.15 eV.", "With spin–orbit coupling it has no gap, as the valence and conduction bands overlap by at least 0.15 eV. Without it there is none, as they overlap by at least 0.15 eV. The two overlaps come from different k-points, so a change in them needn't all be the coupling's."]}, "run_times": {"relaxation_and_ground_state": ["The learned potential PET-OMat, first guess at the structure, which DFT may not use (11 atoms): 7 s on 4 vCPUs (AMD EPYC).", "r²SCAN single point, 4 runs (11 atoms): from 14 s (192 k-points, light settings) to 22 s (54 k-points, spin-polarised) on 4 vCPUs (AMD EPYC), summing to 67 s.", "r²SCAN single point, 8 runs: from 11 s (11 atoms, 168 k-points, spin-polarised, light settings) to 66 s (22 atoms, 96 k-points, spin-polarised, light settings) on 16 vCPUs, summing to 3.8 min.", "r²SCAN relaxation, 2 runs (11 atoms, 210 k-points, spin-polarised, 6 steps): 55 to 95 s each on 16 vCPUs (Intel Xeon).", "r²SCAN single point with band energies, 3 runs (11 atoms, 240 k-points): from 9 s (bands at 39 k-points) to 94 s (bands at 1,110 k-points) on 16 vCPUs, summing to 2.5 min.", "r²SCAN single point with band energies (11 atoms, 240 k-points, bands at 10 k-points): 32 s on 4 vCPUs (AMD EPYC).", "r²SCAN single point with density of states (11 atoms, 96 k-points, 768-point k-mesh for the density of states): 27 s on 16 vCPUs (Intel Xeon).", "r²SCAN+SOC single point with density of states (11 atoms, 96 k-points, 768-point k-mesh for the density of states): 56 s on 16 vCPUs (AMD EPYC).", "r²SCAN+SOC single point with band energies (11 atoms, 96 k-points, bands at 15 k-points): 17 s on 16 vCPUs (AMD EPYC).", "Together these used 2.9 vCPU-hours."]}}